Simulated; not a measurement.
{"title": "The residual resistivity of CoSi2 (fluorite) with P on sites of Si, 2.9 for each 100 of all its sites, which is 4% of its Si sites", "composition, at.%": {"Co": 33.3, "Si": 63.8, "P": 2.9}, "the perfect crystal": "CoSi2 (fluorite), Fm-3m (225)", "series": ["The residual resistivity of CoSi2 (fluorite) with P on sites of Si", "The residual resistivity of CoSi2 (fluorite) with defects, about 3 for each 100 of all the crystal's sites", "The residual resistivity of silicides with P on sites of Si, about 3 for each 100 of all the crystal's sites"], "method": "The Kubo–Greenwood formula, summed by our own script on the levels and velocities of plane-wave PAW DFT in VASP 6.6.1, in r²SCAN, PBEsol and LDA, all on structures that PBEsol relaxed at 400 eV on 2×2×2 k-points. Each method has one self-consistent run on each cell, on 8 other inequivalent k-points, at 400 eV, with a Gaussian smearing of 0.1 eV and the PBE PAW datasets Si, P and Co. These cells have no spin, since PBEsol, begun with parallel moments, had kept none over 0.15 μB by the end of its relaxation, though its iterations can lose weak ones. A periodic cell conducts perfectly by itself, so each one's conductivity, as a mean over directions, was summed with an added scattering rate η of 0.1 to 0.5 eV (a Lorentzian's half width), and fitted to 1/(ρ + aη) + cη. The result is the cells' mean ρ, and the extrapolation is our own. The atoms are at rest, so it leaves out phonons, as well as grain boundaries, surfaces, spin–orbit coupling and localisation beyond the cell.", "structures found by": "Three supercells of different shapes each had 69 Co and 138 Si sites. In each, 6 random Si atoms were replaced by P. Each cell was shaken and relaxed on the learned potential PET-MAD, and PBEsol then relaxed its atoms and its cell. The disorder is frozen in, and wasn't annealed. We didn't calculate whether the crystal would hold so much, or would hold it in this form, so a real film may instead have other defects, clusters or a second phase.", "our tests": "We compared about 680 of our results with about 3 defects for each 100 sites, in PBEsol, with the dilute limit by another method and program, which they needn't match exactly. In hosts with ample carriers, about 530 defects with no spin gave a median of 0.99 times that limit, with four fifths between 0.78 and 1.22 times, and all between 0.3 and 2.5. Another 70 weak scatterers, whose limit is under 5 µΩ·cm, gave 0.8 to 2.3 times, and 34 that were run with spin 0.2 to 1.9. In semimetals and other hosts with few carriers, 46 gave 0.1 to 3.3 times. That leaves out the cases that we call unresolved and ten whose guests lay in another place, and no larger amount was compared. The functionals share these errors, so their spread is no bound on them.", "lab check": "This method narrowly passed its lab check on crystals. r²SCAN (or PBEsol, for three with moments) was off by a factor of 1.32 on average, where our limit for passing is 1.35, against the measured residual resistivities of 21 crystals with 2 to 26% of vacancies or solutes. It gave 0.6 to 1.3 times the measured value, but 3.5 times for one nitride whose perfect crystal is unstable. It put in the right order all ten pairs that differ only in amount, and whose measured values differ by over 20%. None had interstitials or exchanged atoms, and none was of NiAl, TiN, Ru, Mo, Rh or Ir.", "doubts": ["The perfect crystal should give zero, but gives 0.35 µΩ·cm in r²SCAN, 0.39 µΩ·cm in PBEsol and 0.4 µΩ·cm in LDA, as the fit can take low transitions between a crystal's own bands for scattering. This value may be too high by about as much.", "Some of these results are doubtful; see the notes after them."], "the methods' range, as % of their mean": 4, "each element's rough share of the states at the Fermi level within the atoms' spheres, in r²SCAN, %": {"Co": 78, "Si": 21, "P": 1}, "the first cell": {"vectors, Å": [[5.303, -7.976, 7.999], [-10.585, -7.962, -2.666], [7.917, -7.95, -10.614]], "atoms, Å": [["Si", 3.96, -11.93, -6.63], ["Si", 3.95, -11.91, -9.27], ["Si", 6.59, -9.28, -6.62], ["Si", 6.6, -9.28, -9.29], ["Si", -1.39, -14.59, -9.29], ["Si", 1.33, -17.22, -6.66], ["Si", 3.95, -14.6, -3.95], ["Si", 3.96, -14.59, -6.61], ["Si", 6.6, -11.94, -3.95], ["Si", 6.59, -11.95, -6.64], ["Si", -1.33, -17.25, -6.62], ["Si", -1.34, -17.24, -9.29], ["Si", 1.32, -14.59, -6.62], ["Si", 3.97, -17.25, -3.95], ["Si", 6.61, -14.58, -1.3], ["Si", 6.6, -14.6, -3.96], ["Si", 9.25, -11.94, -4.0], ["Si", 1.31, -17.25, -3.96], ["Si", 6.6, -17.24, -1.28], ["Si", 3.95, -6.62, -6.64], ["Si", 9.25, -14.64, -1.3], ["Si", 1.31, -19.91, -1.31], ["Si", 1.35, -19.9, -3.98], ["Si", 3.96, -17.24, -1.29], ["Si", -1.33, -11.95, -9.3], ["Si", 1.29, -9.25, -6.64], ["Si", -1.33, -14.6, -6.64], ["Si", 1.3, -11.93, -4.02], ["Si", 1.31, -11.95, -6.64], ["Si", 3.94, -9.29, -3.96], ["Si", 3.96, -9.29, -6.62], ["Si", -3.98, -14.59, -6.63], ["Si", -3.98, -14.6, -9.3], ["Si", -1.33, -11.95, -6.66], ["Si", 1.32, -14.59, -3.96], ["Si", 3.96, -11.93, -1.29], ["Si", 3.96, -11.95, -3.96], ["Si", 6.62, -9.29, -1.3], ["Si", 6.62, -9.32, -3.95], ["Si", -1.32, -14.57, -3.97], ["Si", 1.3, -17.29, -1.32], ["Si", 3.93, -14.56, 1.34], ["Si", 3.92, -14.57, -1.28], ["Si", 6.63, -11.94, 1.35], ["Si", 6.59, -11.95, -1.3], ["Si", -1.33, -17.26, -1.32], ["Si", -1.32, -17.22, -3.98], ["Si", 1.3, -14.62, -1.3], ["Si", 6.63, -14.59, 1.35], ["Si", -6.62, -11.94, -6.64], ["Si", 9.27, -11.95, 1.39], ["Si", -3.98, -9.29, -6.65], ["Si", -3.97, -11.95, -6.64], ["Si", -1.34, -9.27, -3.99], ["Si", -1.34, -9.28, -6.65], ["Si", 1.31, -6.63, -3.98], ["Si", -1.32, -11.94, -3.98], ["Si", 1.32, -9.26, -1.31], ["Si", 1.31, -9.29, -3.98], ["Si", 3.97, -6.63, -1.32], ["Si", 3.97, -6.64, -3.97], ["Si", -3.97, -11.94, -3.98], ["Si", -1.32, -14.6, -1.32], ["Si", 3.96, -9.3, 1.36], ["Si", 3.96, -9.3, -1.31], ["Si", -3.99, -14.61, -1.32], ["Si", -3.97, -14.6, -3.98], ["Si", -1.36, -11.95, -1.32], ["Si", 1.3, -14.61, 1.36], ["Si", 3.97, -11.96, 4.02], ["Si", 3.99, -11.95, 1.35], ["Si", 6.61, -9.29, 4.02], ["Si", 6.62, -9.29, 1.36], ["Si", -1.33, -14.6, 1.35], ["Si", 1.32, -3.98, -3.98], ["Si", -6.62, -9.29, -3.99], ["Si", -1.32, -17.27, 1.36], ["Si", -3.98, -6.62, -3.99], ["Si", -3.96, -9.29, -3.99], ["Si", -1.32, -6.64, -1.31], ["Si", -1.32, -6.64, -3.98], ["Si", 1.32, -3.97, -1.32], ["Si", -3.97, -11.95, -1.33], ["Si", -1.29, -9.33, 1.34], ["Si", -1.3, -9.32, -1.3], ["Si", 1.33, -6.63, 1.34], ["Si", 1.33, -6.63, -1.32], ["Si", -6.62, -11.94, -1.33], ["Si", -6.62, -11.95, -3.98], ["Si", -3.96, -9.29, -1.31], ["Si", -1.34, -11.97, 1.3], ["Si", 1.31, -9.32, 4.02], ["Si", 1.34, -9.28, 1.34], ["Si", 3.96, -6.65, 4.01], ["Si", 3.98, -6.64, 1.35], ["Si", -3.98, -11.97, 1.35], ["Si", -1.3, -14.64, 3.99], ["Si", -3.99, -4.02, -1.29], ["Si", 1.37, -11.97, 4.06], ["Si", 3.97, -9.3, 6.68], ["Si", 3.96, -9.32, 4.01], ["Si", -3.96, -14.6, 4.01], ["Si", -3.98, -14.62, 1.35], ["Si", -9.27, -9.29, -3.99], ["Si", -6.6, -6.63, -1.36], ["Si", -6.61, -9.29, -1.32], ["Si", -3.95, -6.67, -1.32], ["Si", 6.59, -11.93, -9.29], ["Si", -1.32, -3.98, -1.32], ["Si", -9.26, -9.27, -1.32], ["Si", -3.94, -9.35, 1.34], ["Si", 6.6, -14.59, -6.62], ["Si", -1.26, -6.65, 1.34], ["Si", 9.24, -11.93, -6.63], ["Si", 1.33, -3.98, 1.34], ["Si", 1.31, -17.26, -9.3], ["Si", 3.93, -19.91, -6.61], ["Si", 6.59, -17.25, -3.96], ["Si", -1.31, -9.29, 4.01], ["Si", 9.24, -14.58, -3.95], ["Si", 1.33, -6.65, 4.0], ["Si", 1.29, -19.89, -6.62], ["Si", -6.61, -11.96, 1.34], ["Si", 3.95, -17.22, -6.65], ["Si", 6.63, -19.95, -3.87], ["Si", 3.94, -9.27, -9.29], ["Si", 9.23, -17.28, -3.96], ["Si", 11.88, -14.59, -1.29], ["Si", 11.87, -14.59, -3.93], ["Si", 3.97, -19.89, -3.97], ["Si", -1.32, -14.57, -11.97], ["Si", 1.31, -11.91, -9.27], ["P", 1.25, -14.61, -9.28], ["P", 9.25, -11.94, -1.3], ["P", 1.3, -11.94, 1.42], ["P", 1.32, -11.94, -1.38], ["P", -1.32, -11.95, 4.0], ["P", 4.03, -14.6, -9.28], ["Co", 0.0, -15.87, -10.6], ["Co", 2.64, -13.37, -10.51], ["Co", 5.26, -10.61, -10.62], ["Co", -0.01, -18.56, -7.96], ["Co", 2.65, -15.84, -8.05], ["Co", 5.26, -13.29, -7.99], ["Co", 7.92, -10.6, -7.96], ["Co", 2.64, -18.55, -5.31], ["Co", 5.27, -15.92, -5.29], ["Co", 7.92, -13.26, -5.3], ["Co", 5.29, -18.59, -2.61], ["Co", 7.92, -15.93, -2.64], ["Co", 10.53, -13.23, -2.59], ["Co", -2.66, -13.25, -10.65], ["Co", -2.66, -15.93, -7.95], ["Co", 0.0, -13.3, -7.99], ["Co", 2.63, -10.59, -7.95], ["Co", 5.28, -7.96, -7.96], ["Co", 0.01, -15.91, -5.3], ["Co", 2.64, -13.26, -5.3], ["Co", 5.28, -10.62, -5.29], ["Co", -0.04, -18.62, -2.67], ["Co", 2.63, -15.93, -2.62], ["Co", 5.27, -13.27, -2.62], ["Co", 7.97, -10.65, -2.59], ["Co", 5.27, -15.89, 0.03], ["Co", 7.98, -13.24, 0.0], ["Co", -5.3, -13.27, -7.96], ["Co", -2.66, -10.62, -7.98], ["Co", -2.64, -13.27, -5.31], ["Co", -0.02, -10.61, -5.33], ["Co", 2.63, -7.95, -5.31], ["Co", -2.64, -15.92, -2.64], ["Co", 0.03, -13.24, -2.62], ["Co", 2.6, -10.64, -2.63], ["Co", 5.29, -7.98, -2.64], ["Co", -0.01, -15.94, 0.02], ["Co", 2.53, -13.17, 0.03], ["Co", 5.29, -10.61, 0.03], ["Co", 5.3, -13.27, 2.67], ["Co", 7.94, -10.62, 2.69], ["Co", -5.29, -10.61, -5.31], ["Co", -2.67, -7.94, -5.32], ["Co", -5.3, -13.27, -2.65], ["Co", -2.64, -10.61, -2.64], ["Co", -0.01, -7.97, -2.64], ["Co", 2.64, -5.31, -2.65], ["Co", -2.66, -13.29, 0.01], ["Co", 0.08, -10.7, 0.01], ["Co", 2.65, -7.96, 0.01], ["Co", -2.64, -15.93, 2.68], ["Co", -0.01, -13.21, 2.7], ["Co", 2.62, -10.66, 2.67], ["Co", 5.28, -7.98, 2.68], ["Co", 5.3, -10.62, 5.34], ["Co", -7.94, -10.61, -2.65], ["Co", -5.28, -7.96, -2.66], ["Co", -2.64, -5.32, -2.63], ["Co", -5.28, -10.63, 0.01], ["Co", -2.63, -7.98, 0.05], ["Co", 0.01, -5.31, 0.01], ["Co", -5.3, -13.29, 2.69], ["Co", -2.6, -10.66, 2.7], ["Co", 0.02, -7.98, 2.67], ["Co", 2.65, -5.31, 2.68], ["Co", -2.58, -13.24, 5.3], ["Co", -0.03, -10.7, 5.33], ["Co", 2.63, -7.99, 5.34], ["Co", 2.64, -23.87, -5.28]]}, "notes_on_the_results": {"doubts": ["In r²SCAN, PBEsol and LDA a higher range of η moves the value by over 20%."]}, "run_times": ["relaxations with the learned potential PET-MAD, and not DFT, 4 runs (207 atoms): 30 to 48 s each on 4 vCPUs (AMD EPYC).", "PBEsol test for moments, in VASP, 4 runs (207 atoms): 1,665 to 3,176 s each on 32 vCPUs (AMD EPYC).", "PBEsol relaxation, in VASP, 4 runs (207 atoms): 724 to 1,549 s each on 32 vCPUs (AMD EPYC).", "r²SCAN single point with optical matrix elements, in VASP, 6 runs (207 atoms): 1,661 to 5,184 s each on 32 vCPUs (AMD EPYC, Intel Xeon).", "PBEsol single point with optical matrix elements, in VASP, 6 runs (207 atoms): 1,045 to 2,090 s each on 32 vCPUs (AMD EPYC, Intel Xeon).", "LDA single point with optical matrix elements, in VASP, 6 runs (207 atoms): 1,240 to 5,135 s each on 32 vCPUs (AMD EPYC, Intel Xeon)."]}